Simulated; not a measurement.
{"formula": "Ag2ZnAl", "space_group": "Pmm2", "property": "electric field gradients and quadrupole couplings", "method": {"name": "r²SCAN", "program": "dft", "known_error": "In our tests on 74 crystals, 83 quadrupole couplings of various elements lay typically 10% from the measured ones, and within 25% four times in five, though small ones can be far off."}, "notes": ["The gradients are for atoms at rest. Vzz is the tensor's principal value of largest size. A coupling is the size of eQVzz/h, for the isotope's tabulated quadrupole moment Q (Stone, IAEA, INDC(NDS)-0833, 2021). A site's number counts its element's sites in the structure's order."], "caution": "Some of these results are doubtful; see the notes after them.", "values": {"sites": {"Ag1": {"Vzz_1e21_V_per_m2": -3.36, "asymmetry": 0.47}, "Ag2": {"Vzz_1e21_V_per_m2": -2.21, "asymmetry": 0.44}, "Zn": {"Vzz_1e21_V_per_m2": -2.58, "asymmetry": 0.35, "isotope": "67Zn", "quadrupole_coupling_size_MHz": 7.63, "highest_NQR_line_MHz": 2.24}, "Al": {"Vzz_1e21_V_per_m2": -1.54, "asymmetry": 0.1, "Vzz_axis": "along c (towards a neighbouring Ag)", "isotope": "27Al", "quadrupole_coupling_size_MHz": 5.47, "highest_NQR_line_MHz": 1.64}}}, "structure": {"cell": {"a": 3.104, "b": 3.677, "c": 5.623}, "sites": [["Ag", "1a", 0, 0, 0], ["Ag", "1d", 0.5, 0.5, 0.2831], ["Zn", "1a", 0, 0, 0.5097], ["Al", "1d", 0.5, 0.5, 0.7694]], "relaxed_in": "r²SCAN", "starting_structure": "a calculated one from the Alexandria database"}, "ground_state": {"method": "r²SCAN", "program": "dft", "energy_above_hull_meV_per_atom": 27, "magnetic_order": "none"}, "notes_on_the_results": {"notes": ["By Löwdin's projections, Al's p orbital along the axis of Vzz holds 1.07 electrons, and the two across it 0.86 each on average. These counts move charge from anions to cations, so they compare only between sites with like neighbours, and to about 0.03 electron. In our tests such counts followed large changes of a gradient, but not always those of about 10%.", "At Ag1, Ag2 and Zn, a coarser mesh of k-points may change the gradient by up to a quarter, or by 0.04 × 10²¹ V/m² where it is small.", "The remaining notes are on the crystal's structure and ground state.", "Learned potentials relaxed some other structures of this formula and put them higher, and DFT didn't calculate them, so one may still be lower."]}, "run_times": {"this_property": ["r²SCAN single point with electric field gradients, 2 runs (4 atoms): 14 s (5,720 k-points) and 38 s (15,288 k-points) on 16 vCPUs (AMD EPYC).", "r²SCAN single point (4 atoms, 3,276 k-points): 37 s on 4 vCPUs (AMD EPYC).", "Together these used 16 vCPU-minutes."]}}